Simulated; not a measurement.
{"film": "amorphous InGaZnO₄ of low density (5.53 g/cm³)", "defect": "two H in an oxygen vacancy", "series": "Pairs of H in oxygen vacancies in amorphous InGaZnO₄ of low density (5.53 g/cm³), from site to site", "method": "Plane-wave PAW DFT in our DFT code, at the one k-point (¼, ¼, ¼) and at the film's own fixed lattice. r²SCAN found the structures, with the middle of a smooth cutoff at 330 eV in the searches and then at 540 eV. HSE06, DD-PBE0 and HISS are single points at those structures, at 510 eV. DD-PBE0 has 1/ε∞ = 0.292 of exact exchange, by the film's calculated ε∞, and HISS is a double range-separated hybrid. An even number of electrons was relaxed without spin, and then tested for a lower magnetic state in r²SCAN, but in the hybrids only at saddles with a narrow gap. \"HSE06, relaxed\" is no single point, but has each structure converged again in HSE06. At each charge DFT relaxed starting structures about the site, and for a full shell that stayed there a learned potential proposed more. The lowest form at the site was taken, which needn't be the lowest in the cell. Where hops were searched, it then settled, step by step, into any lower minimum that it reaches with its electrons kept, either over less than 0.2 eV or, if that minimum is no hop away, by a way no higher than its lowest hop. Values are for the settled form unless they say otherwise. At charge 0 only forms with both H on metals were searched, and others may lie lower. At +2, which was searched less widely, the pair is H₂, or one H on metal with a hydroxyl near it. A formation energy has the Fermi level at the conduction edge, counts O from ½O₂ and H from ½H₂ at rest, and has Kumagai and Oba's correction for a charge's images. A level (q/q′) is the Fermi level at which those charges tie. Levels are counted from the same method's conduction edge in the perfect cell, with its atoms at rest, so a negative one is in the gap and a positive one in the band. That edge is at Γ, from a 2×2×2 mesh. Electrons that spread over more than a quarter of the atoms are the band's, and give no value. Atoms' shares and charges, lengths and harmonic wavenumbers are r²SCAN's. A free energy adds the ideal gas and three modes for each atom that comes or goes, and no other change in the film's vibrations or edges. To see whether the glass itself had relaxed, each full shell's form was undone, with any missing O put back in the best of up to 25 holes. A form one hop away wasn't, and may include such a gain. It's the end of one of the lowest few hops, and others may end lower. In, Ga and Zn count as bonded to O within 2.65, 2.35 and 2.5 Å, and to H within 2.45, 2.2 and 2.25. A bond to O is broken or made if it passes that by 0.15 Å on both sides. Coordinates are in Å from the O, the vacant site, the H or the middle of two H.", "film's_making": "The film is modelled by 8 cubic, periodic and stoichiometric cells of 168 atoms, with no surface and no hydrogen of their own. A learned potential cooled each from a melt, at 10 K/ps from 1,900 to 700 K, in a swollen box that it then released, which left it less dense, with wider voids. r²SCAN relaxed the cells to zero pressure, though a cube keeps a shear stress of about 1 GPa, and aged them: it put a vacancy (neutral, and +2) or a proton at each O, or a hydride beside each metal atom, relaxed, undid that and relaxed again, and kept any form that was over 0.04 eV lower with no O–O or metal–metal bond. A wider search can still find lower ones. A sputtered or ALD film isn't made so, and its structure may differ.", "known_errors": "At 34 sites r²SCAN's search was repeated with twice the effort and another seed. Of their 60 forms, 49 kept their energy within 0.05 eV. Seven came out lower, by up to 0.4 eV (about 30% of r²SCAN's gap), and four higher, by up to 0.75. Forms in five compositions were relaxed again in cells eight times as large, in r²SCAN at the lower cutoff and with no new search. Some bare vacancies then gave their electrons to the band, and fell by 0.4 to 1.5 eV (30% of r²SCAN's gap or more), so the small cell can hold forms that a film wouldn't. They were all three neutral ones whose filled level lay within 0.3 eV of the conduction edge, three of 13 from there to 0.7, and seven of nine at +1 within 0.6, but none of 13 deeper forms. With electrons kept at the defect, 39 levels moved by 0.05 eV (root mean square; 4% of that gap), and 81 formation energies by 0.06, but 20 others, in which more than five atoms move over 0.5 Å, by 0.18 (15%). At the same structures, 16 r²SCAN levels differed in VASP by 0.04 eV, and 40 formation energies by 0.07 (root mean squares; 3 and 5% of the gap). From each method's conduction edge, 29 levels lay on average 0.57 eV higher in r²SCAN than in the RPA with G₀W₀'s edge, and 0.40 higher in HSE06 (19 and 14% of G₀W₀'s gap). DD-PBE0's and HISS's differed from the RPA's by 2 and 5% of it (root mean squares), though their gaps are 17% wider.", "lab_check": "We found no measured thermodynamic level or formation energy of this defect in an amorphous film, so those and their trends with composition are unchecked. HSE06's gap of amorphous InGaZnO₄ is 21% under measured ones, and DD-PBE0's and HISS's are 8 to 9% over.", "cell": {"atoms": "In24 Ga24 Zn24 O96", "side_Å": 13.27, "film's_density_g/cm³": 5.53}, "site": "cell 6, site 156 (In4), an O that was chosen at random, apart from its cell's others, but its defect then led to a lower form of the cell, in which it needn't be a typical one", "that_O_in_the_perfect_film": {"its_metals_(and_how_many_O_each_has)": "In at 2.15 Å (6 O), In at 2.16 Å (6 O), In at 2.25 Å (5 O), In at 2.28 Å (5 O)", "Bader_charge_e": -1.3, "electron's_potential_energy_over_the_mean_at_O_eV": 0.43, "atoms_within_3.5_Å_xyz": "O 0.00 0.00 0.00; In -0.37 -1.84 1.04; In 0.92 1.38 -1.38; In -2.10 0.77 0.21; In 0.58 1.15 1.87; O -1.11 2.21 -1.00; O 1.95 1.84 0.44; O -2.29 -1.06 1.18; O 0.98 -0.85 2.53; O -1.32 2.09 1.67; O 1.77 -2.54 0.58; O -0.66 -3.13 -0.56"}, "cell's_gap_eV": {"r²SCAN": 1.39, "HSE06": 2.55, "DD-PBE0": 3.66, "HISS": 3.43, "HSE06, relaxed": 2.63}, "calculated_static_permittivity_in_the_correction": 11.0, "charges": [{"charge": "+2", "starting_structures": "31, of which 4 went to another place or bonding", "hydrogen_is": "one H on metal and a hydroxyl", "hydrogen": [{"nearest_O_Å": 2.376, "its_metals": "In at 1.91 Å (5 O), In at 2.00 Å (4 O), In at 2.32 Å (4 O)", "other_H_Å": 3.436, "Bader_charge_e": -0.47}, {"nearest_O_Å": 0.981, "next_O_Å": 1.88, "between_those_O_Å": 2.8, "nearest_O's_metals": "In at 2.08 Å (4 O), In at 2.15 Å (5 O)", "other_H_Å": 3.436, "Bader_charge_e": 0.63}], "from_the_chosen_site_Å": 2.07, "film's_change": {"furthest_move": "Zn by 1.38 Å", "move_over_0.5_Å": "1 Zn and 1 O", "bonds_broken": "1 Zn–O", "bonds_made": "1 Zn–O"}, "atoms_within_3.5_Å_xyz": "O -0.64 -0.26 0.30; H 1.52 0.36 -0.72; H -1.52 -0.36 0.72; In -0.56 1.31 -1.07; In 1.19 -1.36 0.05; O 0.39 2.66 0.18; In 2.20 1.64 0.66; O 2.64 -0.35 1.40; O 0.80 -2.56 -1.61; O 0.75 1.56 -2.61; O -2.56 1.29 -1.59; O 0.52 -3.11 1.03; O -3.35 0.01 0.96", "H's_wavenumbers_cm⁻¹": [3422, 1340, 1050, 967, 824, 678], "formation_energy_eV": {"r²SCAN": 1.97, "HSE06": 2.09, "DD-PBE0": 3.0, "HISS": 2.83, "HSE06, relaxed": 2.16}, "of_which_the_images'_correction_in_r²SCAN_eV": 0.48, "to_add_for_a_free_energy_eV": {"for its O, against 0.2 bar of O₂": {"100 °C": -0.38}, "for its H, against 0.05 bar of H₂": {"100 °C": 0.75}, "note": "Those two gases can't be in equilibrium together. In H₂, water sets a far lower potential for O, which wasn't calculated."}}, {"charge": "+1", "starting_structures": "2, of which 1 trapped their charge elsewhere in the film and 1 gave electrons to the conduction band", "no_form": "r²SCAN found none here, and the hybrids weren't tried."}, {"charge": "0", "starting_structures": "39", "hydrogen_is": "two H on metals", "hydrogen": [{"nearest_O_Å": 2.344, "its_metals": "In at 1.88 Å (4 O), In at 1.92 Å (5 O), In at 2.45 Å (4 O)", "other_H_Å": 2.564, "Bader_charge_e": -0.46}, {"nearest_O_Å": 2.471, "its_metals": "In at 1.81 Å (4 O), Zn at 1.83 Å (4 O)", "other_H_Å": 2.564, "Bader_charge_e": -0.42}], "from_the_chosen_site_Å": 0.87, "film's_change": {"furthest_move": "O by 1.18 Å", "move_over_0.5_Å": "3 O and 1 In", "bonds_broken": "1 In–O", "bonds_made": "1 In–O and 1 Zn–O"}, "H's_wavenumbers_cm⁻¹": [1574, 1384, 1200, 799, 713, 590], "formation_energy_eV": {"r²SCAN": 3.18, "HSE06": 2.96, "DD-PBE0": 2.97, "HISS": 3.1}, "a_lower_form_one_hop_away": {"hop": "from two H on metals to one H on metal and a hydroxyl", "barrier_in_r²SCAN_eV": 0.97, "formation_energy_eV": {"r²SCAN": 3.1, "HSE06": 2.8, "DD-PBE0": 2.85, "HISS": 3.08, "HSE06, relaxed": 2.79}}, "to_add_for_a_free_energy_eV": {"for its O, against 0.2 bar of O₂": {"100 °C": -0.38}, "for its H, against 0.05 bar of H₂": {"100 °C": 0.62}, "note": "Those two gases can't be in equilibrium together. In H₂, water sets a far lower potential for O, which wasn't calculated."}}], "level_(+2/0)_from_the_conduction_edge_eV": {"r²SCAN": 0.6, "HSE06": 0.43, "DD-PBE0": -0.01, "HISS": 0.13}, "that_level_with_the_lower_forms_one_hop_away_eV": {"r²SCAN": 0.56, "HSE06": 0.35, "DD-PBE0": -0.07, "HISS": 0.13, "HSE06, relaxed": 0.32}, "stable_charge_at_the_conduction_edge,_before_any_hop": {"r²SCAN": "+2", "HSE06": "+2", "DD-PBE0": "0", "HISS": "+2"}, "those_methods_agree_on_it": false, "notes": ["Adding this defect and undoing it lowered the cell by 0.07 eV in r²SCAN, so the search began again from the lower cell, in which the chosen O may have moved, and all values are counted from that.", "At charge 0, relaxing in HSE06 led to another structure, with a move of 0.6 Å, so that has no value."], "note_on_the_runs": "A run of rough relaxations has up to four, with the time of all and the steps of the longest.", "run_times": ["rough r²SCAN relaxations of a search, in our DFT code, 57 runs (168 to 169 atoms): 43 to 635 s each on 8 vCPUs (AMD EPYC, Intel Xeon).", "relaxations with a learned potential, and not DFT, 4 runs (169 atoms): 5 to 6 s each on one shared H100.", "r²SCAN relaxation and single point, in our DFT code, 5 runs (168 to 169 atoms): 211 to 311 s each on 8 vCPUs (AMD EPYC).", "single points in HSE06, DD-PBE0, HISS, with the search for lower states, in our DFT code, 3 runs (168 to 169 atoms): 47 to 51 s each on one H200.", "HSE06 relaxation and single point, in our DFT code, 3 runs (168 to 169 atoms): 22 to 25 s each on one H200.", "r²SCAN force constants by finite differences, in our DFT code, 3 runs (168 to 169 atoms): 278 to 773 s each on 8 vCPUs (AMD EPYC).", "the molecule O₂ in each method, in our DFT code (2 atoms): 229 s on 8 vCPUs (AMD EPYC).", "the molecule H₂ in each method, in our DFT code (2 atoms): 53 s on one H200.", "single points in r²SCAN, HSE06, DD-PBE0, HISS, with the search for lower states, in our DFT code (168 atoms): 133 s on one H200.", "single points in HSE06, with the search for lower states, in our DFT code (168 atoms): 37 s on one H200."]}